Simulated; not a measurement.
{"film": "amorphous Zr₂Al₂O₇", "guest": "Y", "method": "Plane-wave PAW DFT in our DFT code, at Γ, in fixed periodic cells with one added atom of the guest. Many starts were proposed by a learned potential, and r²SCAN found every structure here, with a cutoff of 330 eV, coarse grids and a held total spin. Energies are single points at those structures, with a free spin and the program's search for lower electronic states, in r²SCAN, r²SCAN+rVV10 and PBEsol at 570 eV, and in HSE06 and DD-PBE0 at 510 eV. (The cutoffs are smooth, and the program's warnings quote their upper ends, 10% higher.) Another method may prefer another site, spin or path than r²SCAN's. DD-PBE0 is PBE0 with 1/ε∞ of exact exchange, here 0.26. A full shell with a wide gap was tested for a magnetic state only in r²SCAN. There is no spin–orbit coupling, and no thermal or zero-point term. A cell's highest filled and lowest empty Kohn–Sham levels are given where they lie at the guest, shifted for its images, which can put them outside the gap.", "cells": "The film is modelled by 6 periodic cells, with no surface, which were chosen from 8 for a low energy and a wide gap. First the learned potential PET-MAD-S 1.6 quenched them from the melt at a median rate of about 60 K/ps, with springs to keep hot anions from pairing. r²SCAN, in an earlier build of our DFT code, then aged each by keeping whichever of over 100 local disturbances lowered it, and r²SCAN+rVV10 relaxed it to zero stress. This record uses 2 of them.", "check_against_measurements": "We found no measured energy of solution or charge level to check these against. Ten ions' bonds in silica, two silicate glasses and As₂Se₃ were a mean of 3.7% from those in X-ray absorption, and mostly too long, which missed our mark of 3%. The measured ions have compensating charges nearby, which these lack, and six are in a glass of another composition.", "known_errors": "Cells scatter by a median 0.14 eV, and in 10 trials another seed's first search moved the stablest energy by a mean of 0.15 eV (each about 6% of a typical one), and at worst by 0.65 eV. In cells four times as large, 9 energies at charge +1 moved by a mean of 0.02 eV (about 1%), 16 at +2 by 0.10 eV (2%), and 10 at higher charges by 0.25 eV (5%), and at worst by 0.53 eV. About a tenth of charged sites have a potential that is centred away from the guest, and can be further off. VASP's r²SCAN, at the same structures, differed from 21 energies of solution by a mean of 0.04 eV (1.5%). A search twice as hard found a site over 0.1 eV lower for 16 of 81 charges, and ended that much higher for 3. Real films have rarer and deeper sites, and other defects, than a few small cells do, and their density may differ.", "film_alone": {"atoms_in_a_cell": {"Al": 20, "O": 70, "Zr": 20}, "density_g_per_cm3": 4.74, "r²SCAN_permittivity_at_Γ_as_a_median_of_three_cells": {"static": 15.85, "optical": 3.91}, "gap_at_Γ_eV": {"r²SCAN": 4.27, "r²SCAN+rVV10": 4.26, "PBEsol": 3.74, "HSE06": 5.4, "DD-PBE0": 6.26}}, "definitions": "An energy of solution is that of moving one atom from its own crystal (hcp Y, relaxed in each semilocal method on a dense mesh), or from the vacuum, to the lowest site found in a cell. Any electrons go to or from the middle of that method's gap. A real contact sets another Fermi level, and each eV higher adds the charge × 1 eV, so a negative energy needn't mean that the metal dissolves. A charge is the whole cell's, and needn't be the guest's oxidation state. Its images are corrected by Kumagai and Oba's scheme. Charges from 0 to +3 were tried. A learned potential relaxed over 100 starts in a cell, in its voids and its bonds, and at each charge r²SCAN relaxed the lowest few and some others. In cell 1 r²SCAN also started from low sites found there for Ir, In and Co. In cell 2 r²SCAN also started from low sites found there for Sn, La and Ru. The guest replaces no atom, so a slow reaction with the film could end lower. A charge has values only if r²SCAN leaves no loose electron, hole or spin in the film in at least half of the cells, though the film's own bonds may take up or give a pair of electrons. A level under 0 or over the gap lies in a band. Two of the film's atoms count as bonded up to 0.33 Å over their covalent radii's sum, unless both are Si, Ge, B or P and they share two or more N, O or C neighbours. A bond is listed as broken or made only if their distance also changes by over 0.5 Å, and a metal's contacts with metals, Si or Ge aren't listed.", "stablest_charge_at_mid-gap": {"r²SCAN": "+3", "r²SCAN+rVV10": "+3", "PBEsol": "+3", "HSE06": "+3", "DD-PBE0": "+3"}, "its_mean_energy_of_solution_eV": {"from_its_crystal": {"r²SCAN": -4.67, "r²SCAN+rVV10": -4.91, "PBEsol": -4.39}, "from_the_free_atom": {"r²SCAN": -8.78, "r²SCAN+rVV10": -9.24, "PBEsol": -9.0, "HSE06": -9.18, "DD-PBE0": -9.3}}, "references'_moments_μB": {"the_free_atom": 1.0, "an_atom_of_its_crystal": {"r²SCAN": 0.7, "r²SCAN+rVV10": 0.6, "PBEsol": 0.0}}, "methods_agree_on": {"the_sign_from_its_crystal": true, "the_sign_from_the_free_atom": true}, "by_charge": {"+3": {"mean_from_its_crystal_eV": {"r²SCAN": -4.67, "r²SCAN+rVV10": -4.91, "PBEsol": -4.39}, "mean_from_the_free_atom_eV": {"r²SCAN": -8.78, "r²SCAN+rVV10": -9.24, "PBEsol": -9.0, "HSE06": -9.18, "DD-PBE0": -9.3}, "r²SCAN_lowest_sites": {"cell 1": {"from_its_crystal_eV": -4.11, "charge_correction_in_that_eV": 1.03, "film's_bonds_changed": {"broken": {"Al–O": 9, "Zr–O": 7}, "made": {"Al–O": 11, "Zr–O": 6}}, "neighbours_Å": "O 2.11, O 2.22, O 2.25, O 2.27, O 2.27, O 2.36", "guest's_Bader_charge_e": 2.27, "cell's_moment_μB": 0, "atoms_within_3.6_Å_of_the_guest_xyz": "O 1.27 -0.97 1.38; O -0.09 -1.17 -1.89; O -2.20 0.08 0.44; O 2.08 0.70 -0.60; O -0.92 1.36 -1.57; O 0.69 1.82 1.33; Al 2.81 -0.49 0.60; Al -2.59 0.90 -1.11; O -0.83 0.31 3.19; O -0.80 -3.25 -0.56; Al 0.50 1.40 3.08; Al 0.42 -2.90 -1.82; Zr -0.28 -0.14 -3.57"}, "cell 2": {"from_its_crystal_eV": -5.23, "charge_correction_in_that_eV": 1.26, "film's_bonds_changed": {"broken": {"Al–O": 12, "Zr–O": 14}, "made": {"Al–O": 13, "Zr–O": 16}}, "neighbours_Å": "O 2.24, O 2.38, O 2.40, O 2.41, O 2.43, O 2.45, O 2.54, O 2.66, O 3.06, O 3.09", "guest's_Bader_charge_e": 2.29, "cell's_moment_μB": 0, "atoms_within_3.6_Å_of_the_guest_xyz": "O -1.97 -0.45 0.97; O 1.71 -1.63 -0.20; O -0.30 -0.83 -2.23; O 0.43 -1.18 2.06; O -1.89 0.72 -1.34; O -0.77 -2.31 -0.27; O 2.22 0.98 -0.72; O 1.28 1.42 1.86; O -1.71 2.09 1.46; O 0.43 1.92 -2.39; Al -1.05 0.74 -2.92; Al 1.96 -1.97 1.58; Al 3.01 -0.70 -1.04; Zr -2.30 -1.66 -1.65; Al -0.14 2.50 2.18; Al 0.71 -3.13 -0.98; Al 1.07 0.10 3.24; Zr -1.98 -2.39 1.50; O 0.47 3.39 0.51; Al 2.11 1.36 -2.47"}}}}, "charges_with_no_value": {"0": "In r²SCAN an electron lies in the film, away from the guest, in most or all of the cells.", "+1": "In r²SCAN an electron lies in the film, away from the guest, in most or all of the cells.", "+2": "In r²SCAN an electron lies in the film, away from the guest, in most or all of the cells."}, "run_times": ["the guest's starting places, by geometry alone, 2 runs: 10 to 12 s each on 4 vCPUs (Intel Xeon).", "relaxations with a learned potential, and not DFT, 16 runs (111 atoms): 5 to 30 s each on one shared H100.", "relaxations at each charge, in r²SCAN at the searches' cutoff, in our DFT code, 2 runs (111 atoms): 69 to 106 s each on one H100.", "relaxations at each charge, in r²SCAN at the searches' cutoff, in our DFT code, 3 runs (111 atoms): 1 to 183 s each on 4 vCPUs (AMD EPYC 9755).", "relaxations of the film with the guest taken out, in r²SCAN at the searches' cutoff, in our DFT code, 4 runs (110 atoms): 126 to 342 s each on 4 vCPUs (AMD EPYC 9755).", "single points in r²SCAN, with the search for lower states, in our DFT code, 4 runs (110 atoms): 59 to 187 s each on 8 vCPUs (AMD EPYC 9755).", "single points in r²SCAN, then r²SCAN+rVV10, then PBEsol, with the search for lower states, in our DFT code, 4 runs (110 to 111 atoms): 90 to 160 s each on 8 vCPUs (AMD EPYC, AMD EPYC 9755).", "single points in HSE06, then DD-PBE0, with the search for lower states, in our DFT code, 2 runs (110 atoms): 14 to 20 s each on one H200.", "single points in HSE06, then DD-PBE0, with the search for lower states, in our DFT code, 2 runs (111 atoms): 20 to 26 s each on one H100.", "the free atom in r²SCAN, in our DFT code (1 atoms): 145 s on 8 vCPUs (AMD EPYC).", "the free atom in r²SCAN+rVV10, in our DFT code (1 atoms): 207 s on 8 vCPUs (AMD EPYC).", "the free atom in PBEsol, in our DFT code (1 atoms): 84 s on 8 vCPUs (AMD EPYC).", "the free atom in HSE06, in our DFT code (1 atoms): 171 s on 8 vCPUs (AMD EPYC).", "the free atom in DD-PBE0, in our DFT code (1 atoms): 229 s on 8 vCPUs (Intel Xeon).", "the guest's own crystal, relaxed in r²SCAN, in our DFT code (2 atoms): 64 s on 8 vCPUs (AMD EPYC).", "the guest's own crystal, relaxed in r²SCAN+rVV10, in our DFT code (2 atoms): 63 s on 8 vCPUs (AMD EPYC).", "the guest's own crystal, relaxed in PBEsol, in our DFT code (2 atoms): 26 s on 8 vCPUs (AMD EPYC)."]}